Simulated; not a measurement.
{"material": "amorphous Al₃O₃N", "defect": "F in place of O", "method": "These results are calculated by density functional theory, in the hybrid HSE06 unless a key names another functional. The film is modelled by 6 periodic cells, with no surface, which were chosen from 12 for a low energy and a wide gap. First the learned potential PET-MAD-S 1.6 quenched them from the melt at about 60 K/ps, with springs to keep hot anions from pairing. r²SCAN then aged each by keeping whichever of over 100 local disturbances lowered it, and r²SCAN+rVV10 relaxed it to zero stress. Plain r²SCAN then relaxed its atoms once more. Each site is a random O atom of a cell. The film only relaxes about the defect, and isn't melted or annealed with it, so an impurity that was there during growth may be bonded otherwise. Our plane-wave PAW DFT code relaxed each charge at fixed volume and spin, first in r²SCAN (500 eV) from distorted starts and from the neighbouring charges' structures, and then in HSE06 (450 eV) from the best of those, at the k-point (¼, ¼, ¼), with Γ too for the band edges. Spin–orbit coupling and zero-point motion are left out. Charged cells have Kumagai and Oba's correction, and vertical levels that of Gake et al., both in our own code, with the film's dielectric constants from perturbation theory in r²SCAN, at Γ in one to three of its cells.", "known_error": "In our tests, mostly on vacancies, H and main-group guests in oxides and nitrides, a site's thermodynamic level in HSE06 moved by 0.05 eV in VASP at the same structures (root mean square), by 0.2 in a cell four times as large, and by 0.2 with 60% more starts, which moved a mean of six sites by 0.1. Most hardly moved, and a few by 1 eV or more. Those starts moved HSE06's vertical levels by 0.4 eV, and formation energies in both HSE06 and r²SCAN by 0.2, apart from two sites in Si₃N₄. Where we compared them, HSE06's gaps of such cells lay from about 1.5 eV under measured ones (SiO₂ and AlN) to about 1 over (Nb₂O₅), so whether a level near an edge is in a real film's gap isn't settled.", "check_against_measurements": "We found no measured level of an identified defect in an amorphous nitride. In HSE06, eleven vertical levels in amorphous oxides were 0.9 eV from measured absorption, photoemission and detrapping energies (root mean square), which misses our bar of 0.6, though an absorption also has the attraction that these leave out. The error in a change was 1.2 eV, against 2.1 for predicting none. HSE06's thermodynamic levels in two silicate glasses failed against redox potentials in melts: under 80% of pairs were in order, and changes were worse than predicting none. A melt compensates each charge and these cells don't, and the errors follow the defect's charge, by about 1 eV for each unit.", "warnings": [], "definitions": "A level is the Fermi level at which two relaxed charges are equal in energy, whatever barrier lies between them. A vertical level keeps the atoms of its first charge, and has no attraction between electron and hole. Each method's edges are its own highest filled and lowest empty levels of the same cell with nothing added. They can be tail states, and they and the film's own traps can lie on the miscoordinated atoms that a fast quench leaves. U is the level at which a charge gains an electron less that at which it loses one. It is given only at sites where every carrier is on or beside the defect, so its mean needn't be the difference of the mean levels. A carrier counts as spread if under about half of it lies in a sphere of 15 atoms' volume. So small a cell can't hold a shallow, hydrogen-like state. A state with no unpaired electron is spin-restricted. Each method has its own state of each charge, which is the lowest that it found, except that one with a spread carrier has to be 0.7 eV lower to count, and one with a carrier trapped elsewhere 0.5 eV. Charges that weren't tried can be lower, as the film itself can trap further carriers. A bond is any contact within 0.45 Å of the covalent radii's sum that no third atom bridges at over 80°. Formation energies have the Fermi level at the method's own valence edge, and exchange atoms with F₂ molecules and O₂ molecules. They leave out what the glass itself gained, where undoing the defect shows a gain. An atom's spin or share is that in its Voronoi cell.", "charges_tried": ["+1", "0", "−1"], "site": "3 of 6", "place_angstrom": [3.37, 2.87, 5.1], "bonds_of_the_O_that_was_there_in_r2scan": "Al at 1.70, Al at 1.71 Å", "the_host_cells_atoms_by_number_of_bonds_in_r2scan": {"Al": {"4": 30, "5": 18}, "N": {"4": 16}, "O": {"2": 2, "3": 42, "4": 4}}, "structure_before_relaxing_made_from_the_r2scan_host": {"lattice_angstrom": [[10.847, -0.147, 0.051], [-0.147, 10.408, 0.004], [0.052, 0.003, 10.588]], "positions_angstrom": {"Al1": [5.86, 2.33, 2.82], "Al2": [1.14, 2.17, 2.41], "Al3": [4.69, 9.88, 2.21], "Al4": [3.04, 9.25, 5.79], "Al5": [9.18, 1.27, 5.56], "Al6": [9.52, 7.9, 7.76], "Al7": [4.68, 2.75, 0.03], "Al8": [5.92, 0.43, 5.23], "Al9": [10.06, 4.05, 5.0], "Al10": [2.42, 0.37, 0.4], "Al11": [1.99, 4.56, 0.81], "Al12": [1.47, 9.47, 2.86], "Al13": [9.42, 0.14, 8.49], "Al14": [7.47, 4.76, 3.58], "Al15": [8.58, 6.96, 5.3], "Al16": [4.9, 5.18, 2.05], "Al17": [6.89, 4.05, 8.96], "Al18": [5.64, 7.98, 4.81], "Al19": [2.44, 7.37, 8.73], "Al20": [6.34, 5.87, 6.72], "Al21": [0.89, 0.47, 5.05], "Al22": [10.2, 4.46, 2.13], "Al23": [5.68, 1.52, 8.08], "Al24": [4.37, 9.82, 9.83], "Al25": [8.96, 5.16, 7.71], "Al26": [10.89, 2.48, 7.29], "Al27": [6.15, 7.39, 1.9], "Al28": [7.28, 9.1, 10.59], "Al29": [8.81, 2.18, 2.23], "Al30": [2.03, 5.33, 3.52], "Al31": [9.88, 5.41, 10.22], "Al32": [7.65, 1.55, 0.05], "Al33": [7.11, 3.13, 5.82], "Al34": [10.86, 2.39, 10.4], "Al35": [1.05, 7.64, 5.66], "Al36": [4.49, 4.1, 4.77], "Al37": [3.51, 6.43, 6.39], "Al38": [8.67, 9.84, 3.88], "Al39": [9.2, 7.65, 2.17], "Al40": [1.35, 4.98, 6.85], "Al41": [6.47, 8.73, 7.71], "Al42": [3.14, 1.87, 6.47], "Al43": [3.14, 7.53, 0.86], "Al44": [1.42, 9.88, 8.01], "Al45": [0.61, 7.22, 1.1], "Al46": [10.03, 10.27, 1.04], "Al47": [3.24, 3.97, 8.44], "Al48": [5.34, 6.79, 9.55], "N49": [9.84, 6.17, 1.33], "N50": [2.04, 6.25, 1.81], "N51": [10.41, 4.31, 6.87], "N52": [2.11, 8.34, 7.2], "N53": [4.8, 6.65, 0.9], "N54": [2.94, 9.36, 1.62], "N55": [2.71, 5.7, 8.02], "N56": [0.28, 4.31, 0.18], "N57": [7.26, 4.31, 7.17], "N58": [1.93, 5.99, 5.39], "N59": [0.84, 1.2, 0.79], "N60": [6.37, 2.37, 9.6], "N61": [6.18, 3.52, 4.22], "N62": [-0.07, 8.85, 1.8], "N63": [8.71, -0.05, 10.26], "N64": [1.57, 9.09, 4.64], "O65": [4.05, 1.11, 0.27], "O66": [1.88, 3.29, 7.37], "O67": [5.08, 3.45, 1.61], "O68": [7.68, 0.53, 4.61], "O69": [6.18, 9.21, 5.92], "O70": [4.01, 10.74, 5.91], "O71": [8.46, 3.96, 2.39], "O72": [9.21, 0.36, 2.44], "O73": [1.53, 0.82, 3.41], "O74": [4.01, 7.81, 5.34], "O75": [1.78, 0.65, 6.67], "O76": [6.71, 6.66, 5.12], "O77": [5.5, 5.04, 9.3], "O78": [10.02, 6.49, 8.78], "O79": [7.69, 8.11, 1.38], "O80": [7.11, 1.71, 1.76], "O81": [9.13, 1.43, 7.29], "O82": [5.59, 9.62, 0.63], "O83": [3.95, 8.03, 9.59], "O84": [6.5, 5.83, 2.6], "O85": [10.93, 1.62, 8.85], "O86": [5.53, 8.53, 3.12], "O87": [6.33, 1.68, 6.46], "O88": [3.89, 5.17, 3.5], "O89": [9.89, 10.2, 5.06], "O90": [8.23, 9.2, 7.74], "O91": [0.24, 4.96, 3.65], "O92": [4.14, 2.42, 7.94], "O93": [1.62, 7.53, 10.26], "O94": [5.42, 7.16, 7.59], "O95": [10.42, 2.67, 2.74], "O96": [10.18, 7.5, 6.08], "O97": [-0.25, 9.47, 8.3], "O98": [6.72, 7.94, 9.44], "O99": [3.24, 3.76, 10.23], "O100": [8.67, 2.87, 5.01], "O101": [8.14, 6.7, 7.09], "O102": [2.55, 10.19, 9.34], "O103": [8.51, 4.61, 9.43], "O104": [8.79, 5.36, 4.62], "O105": [0.13, 2.18, 5.47], "O106": [5.47, 10.18, 8.47], "O107": [4.74, 5.15, 6.16], "O108": [8.63, 8.07, 3.82], "O109": [5.2, 0.76, 3.4], "O110": [9.16, 2.33, 0.44], "O111": [2.15, 3.59, 2.28], "F112": [3.37, 2.87, 5.1]}}, "gap_in_hse06_ev": 4.9, "gap_in_r2scan_ev": 3.96, "levels": [{"charges": "+1/0", "above_valence_edge_in_hse06_ev": 5.05, "below_conduction_edge_in_hse06_ev": -0.16, "above_valence_edge_in_r2scan_ev": 4.24, "notes_on_hse06": ["Here it lies above the conduction edge, so charge 0 is at best metastable.", "Here a carrier lies mainly on the film's atoms beyond the defect's first neighbours at charge 0, in a trap that the film has anyway or that the defect made."]}, {"charges": "0/−1", "above_valence_edge_in_hse06_ev": 3.24, "below_conduction_edge_in_hse06_ev": 1.66, "above_valence_edge_in_r2scan_ev": 2.66, "notes_on_hse06": ["Here a carrier lies mainly on the film's atoms beyond the defect's first neighbours at charge 0 and −1, in a trap that the film has anyway or that the defect made."]}, {"charges": "+1/−1", "above_valence_edge_in_hse06_ev": 4.15, "below_conduction_edge_in_hse06_ev": 0.75, "above_valence_edge_in_r2scan_ev": 3.45, "notes_on_hse06": ["Here a carrier lies mainly on the film's atoms beyond the defect's first neighbours at charge −1, in a trap that the film has anyway or that the defect made."]}], "states_in_hse06": [{"charge": "+1", "unpaired_electrons": 0, "lowest_of_the_charges_tried_at_fermi_levels": "below 4.15 eV", "formation_energy_in_hse06_ev": -3.61, "formation_energy_in_r2scan_ev": -2.8, "correction_included_in_hse06_ev": 0.22, "bonds_of_the_added_F": "Al at 1.76, Al at 1.84 Å", "unpaired_electrons_tried_in_either_method": [0], "starts": {"HSE06": 1, "r²SCAN": 9}, "largest_force_ev_per_angstrom": 0.03, "relaxed_positions_of_atoms_that_moved_over_0.15_angstrom": {"Al36": [4.61, 4.22, 4.77], "Al42": [3.07, 1.9, 6.63], "Al47": [3.77, 4.28, 8.58], "O66": [1.88, 3.2, 7.12], "O77": [5.4, 5.04, 9.13], "O92": [4.19, 2.56, 7.92], "F112": [3.54, 2.88, 5.15]}}, {"charge": "0", "unpaired_electrons": 1, "carriers": "some trapped elsewhere in the film", "formation_energy_in_hse06_ev": 1.45, "formation_energy_in_r2scan_ev": 1.44, "bonds_of_the_added_F": "Al at 1.76, Al at 1.85 Å", "atoms_with_most_spin": [{"atom": "Al24", "spin": 0.22, "from_the_added_atom_angstrom": 5.8, "bonds": "O at 1.78, O at 1.83, O at 1.90, O at 1.91 Å"}, {"atom": "Al23", "spin": 0.16, "from_the_added_atom_angstrom": 3.9, "bonds": "O at 1.80, O at 1.83, O at 1.83, N at 1.90 Å"}, {"atom": "Al7", "spin": 0.11, "from_the_added_atom_angstrom": 5.1, "bonds": "O at 1.78, O at 1.80, O at 1.86, N at 2.01 Å"}], "other_minima": [{"uncorrected_energy_over_this_in_hse06_ev": 0.06, "unpaired_electrons": 1, "carriers": "some spread over the cell"}, {"uncorrected_energy_over_this_in_hse06_ev": 0.64, "unpaired_electrons": 1, "carriers": "on or beside the defect"}], "unpaired_electrons_tried_in_either_method": [1], "starts": {"HSE06": 4, "r²SCAN": 15}, "largest_force_ev_per_angstrom": 0.049, "relaxed_positions_of_atoms_that_moved_over_0.15_angstrom": {"Al3": [4.58, 10.07, 2.11], "Al7": [4.63, 2.56, 0.18], "Al24": [4.42, 9.8, 9.63], "Al36": [4.6, 4.22, 4.74], "Al42": [3.07, 1.93, 6.62], "Al47": [3.79, 4.27, 8.62], "O65": [3.93, 1.17, 1.05], "O66": [1.84, 3.18, 7.1], "O77": [5.4, 5.05, 9.14], "O92": [4.22, 2.68, 7.81], "O106": [5.62, 10.1, 8.35]}}, {"charge": "−1", "unpaired_electrons": 0, "carriers": "some trapped elsewhere in the film", "lowest_of_the_charges_tried_at_fermi_levels": "above 4.15 eV", "formation_energy_in_hse06_ev": 4.69, "formation_energy_in_r2scan_ev": 4.1, "correction_included_in_hse06_ev": 0.18, "bonds_of_the_added_F": "Al at 1.77, Al at 1.84 Å", "shortest_new_or_shortened_unbridged_contacts_between_the_films_cations": ["Al11–Al16 at 2.46 Å"], "trapped_pairs": [{"what": "a pair of electrons", "mainly_on": [{"atom": "Al11", "share": 0.29, "from_the_added_atom_angstrom": 4.8, "bonds": "O at 1.82, O at 1.84, N at 1.85, Al at 2.46 Å"}, {"atom": "Al16", "share": 0.27, "from_the_added_atom_angstrom": 4.0, "bonds": "O at 1.82, O at 1.88, N at 1.89, Al at 2.46 Å"}]}], "unpaired_electrons_tried_in_either_method": [0, 2], "starts": {"HSE06": 1, "r²SCAN": 32}, "largest_force_ev_per_angstrom": 0.029, "relaxed_positions_of_atoms_that_moved_over_0.15_angstrom": {"Al2": [0.99, 1.74, 2.22], "Al10": [2.48, 0.65, 0.51], "Al11": [2.18, 3.99, 0.54], "Al12": [1.52, 9.13, 2.95], "Al16": [4.02, 5.08, 1.75], "Al19": [2.4, 7.38, 8.91], "Al22": [10.37, 4.36, 2.1], "Al30": [1.94, 5.86, 3.78], "Al31": [10.01, 5.32, 10.21], "Al34": [10.82, 2.22, 10.34], "Al35": [1.03, 7.75, 5.9], "Al36": [4.57, 4.3, 4.74], "Al37": [3.52, 6.61, 6.58], "Al39": [8.91, 7.32, 2.23], "Al43": [3.09, 7.71, 1.09], "Al44": [1.39, 10.0, 8.15], "Al45": [0.53, 7.29, 1.32], "Al46": [9.87, 10.05, 1.02], "Al47": [3.87, 4.26, 8.34], "N49": [9.92, 6.02, 1.34], "N50": [1.92, 7.2, 2.53], "N52": [2.13, 8.41, 7.38], "N54": [2.97, 9.55, 1.65], "N56": [0.38, 4.13, 0.13], "N58": [1.9, 6.13, 5.61], "N59": [0.6, 0.87, 0.62], "N62": [-0.36, 8.76, 1.94], "N64": [1.56, 9.1, 4.82], "O65": [4.27, 1.04, 0.21], "O66": [1.98, 3.25, 7.06], "O71": [8.59, 3.9, 2.47], "O73": [1.44, 0.62, 3.39], "O77": [5.46, 5.08, 9.12], "O84": [7.25, 6.19, 2.57], "O85": [11.05, 1.57, 8.74], "O88": [3.66, 5.16, 3.54], "O91": [0.43, 4.85, 3.65], "O92": [4.35, 2.58, 7.66], "O93": [1.67, 7.41, 10.5], "O95": [10.53, 2.62, 2.63], "O99": [3.44, 3.49, 9.87], "O102": [2.56, 10.34, 9.41], "O107": [4.64, 5.11, 6.3], "O111": [2.41, 2.38, 1.42], "F112": [3.57, 2.86, 5.01]}}]}